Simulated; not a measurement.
{"formula": "LaYTe3", "space_group": "Cmcm", "property": "lattice thermal conductivity", "of": {"temperature_K": 300}, "method": {"name": "the phonons' Boltzmann equation with three-phonon, four-phonon and isotope scattering, and wave-like tunnelling between branches, on forces from r²SCAN+rVV10", "program": "The DFT code, phono3py 4.13 and FourPhonon 1.3, with our own scripts for the force constants", "known_error": "In our test of r²SCAN near 300 K on 44 crystals that are bonded in three dimensions, it lay typically 13% above single crystals' measured values and 50% above polycrystals', and one in ten was off by a factor of 2."}, "notes": ["The crystal is taken as perfectly ordered, and any mixing of its elements on one kind of site, as in a solid solution, would usually lower the conductivity, and greatly if their masses differ widely.", "The conductivity is a mean over directions, for the perfect lattice as it is at 0 K, whether or not that survives to this temperature.", "The force constants were fitted to the forces in 128 randomly displaced supercells, with Born charges found by perturbation theory with r²SCAN.", "The strongest bonds set the cubic forces' share, which says little of a loosely held atom.", "The carriers' medians are weighted by the heat that each mode carries, and that of the free path needn't be the product of the other two. These medians follow whichever modes still carry the heat, so more scattering can raise them.", "Branches are counted from the lowest at each wavevector.", "The phonons' mesh has 1,050 wavevectors, and a listed mode's share of the heat is that of all its equivalent wavevectors together. The modes nearest Γ also stand for the longer waves that the mesh misses, so their shares, and those of the lowest frequencies, depend on the mesh.", "Tunnelling between branches is in the conductivity, and is left out of the shares of the heat and of the medians.", "An element's sites are numbered in the order in which the structure lists them.", "Wavevectors q are in the reciprocal axes of the conventional cell. After ≡ comes the shortest equivalent one.", "The values leave out spin–orbit coupling.", "The remaining notes are on the crystal's structure and ground state.", "With spin–orbit coupling a gap in r²SCAN+rVV10 is usually too narrow, so it needn't be nearer the real one than the gap without."], "caution": "The crystal's structure or ground state is in some doubt; see the notes after the results.", "structure": {"cell": {"a": 4.362, "b": 14.216, "c": 10.85}, "sites": [["La", "4c", 0, 0.25, 0.25], ["Y", "4a", 0, 0, 0], ["Te", "4c", 0, 0.9134, 0.25], ["Te", "8f", 0, 0.3549, 0.562]], "relaxed_in": "r²SCAN+rVV10", "starting_structure": "a calculated one from the Alexandria database"}, "values": {"conductivity_W_per_m_K": 1.4, "conductivity_by_axis_W_per_m_K": {"a": 1.9, "b": 1.0, "c": 1.3}, "isotopically_pure_conductivity_W_per_m_K": 1.4, "conductivity_in_100_nm_grains_W_per_m_K": 1.1, "conductivity_by_axis_within_one_100_nm_grain_W_per_m_K": {"a": 1.5, "b": 0.71, "c": 1.1}, "frequency_below_which_heat_is_carried_in_100_nm_grains_cm-1": {"50%": 63, "90%": 142}, "percent_of_heat_by_the_lowest_three_branches_in_100_nm_grains": 36, "lattice_thermal_diffusivity_mm2_per_s": 1.2, "isochoric_heat_capacity_MJ_per_m3_K": 1.2, "heat_carriers": {"median_free_path_nm": 6.7, "median_speed_km_per_s": 1.6, "median_lifetime_ps": 5.1, "percent_of_heat_capacity_that_carries_half_the_heat": 3.7}, "frequency_below_which_heat_is_carried_cm-1": {"50%": 47, "90%": 133}, "percent_of_heat_by_frequency_cm-1": {"0 to 20": 18, "20 to 40": 25, "40 to 60": 15, "60 to 80": 10, "80 to 100": 10, "100 to 120": 7, "120 to 140": 5, "140 to 160": 5, "over 160": 4}, "percent_of_heat_by_branch": {"1": 9, "2": 19, "3": 21, "4": 4, "5": 3, "6": 2, "7 to 30": 42}, "modes_that_carry_the_most_heat": [{"branch": 3, "at": "q = (0, 1/5, 0)", "equivalent_wavevectors": 2, "frequency_cm-1": 16, "speed_km_per_s": 3.4, "lifetime_ps": 120, "percent_of_heat": 4.7}, {"branch": 3, "at": "q = (1/15, 0, 0)", "equivalent_wavevectors": 2, "frequency_cm-1": 20, "speed_km_per_s": 3.9, "lifetime_ps": 73, "percent_of_heat": 4.2}, {"branch": 2, "at": "q = (1/15, 1/5, 0)", "equivalent_wavevectors": 4, "frequency_cm-1": 14, "speed_km_per_s": 1.9, "lifetime_ps": 180, "percent_of_heat": 4.0}, {"branch": 3, "at": "q = (1/15, 1/5, 0)", "equivalent_wavevectors": 4, "frequency_cm-1": 27, "speed_km_per_s": 3.8, "lifetime_ps": 22, "percent_of_heat": 1.9}, {"branch": 3, "at": "q = (1/15, 0, 1/7)", "equivalent_wavevectors": 4, "frequency_cm-1": 25, "speed_km_per_s": 3.7, "lifetime_ps": 19, "percent_of_heat": 1.5}, {"branch": 2, "at": "q = (0, 0, 1/7)", "equivalent_wavevectors": 2, "frequency_cm-1": 9, "speed_km_per_s": 2.0, "lifetime_ps": 99, "percent_of_heat": 1.2}, {"branch": 3, "at": "q = (1/15, 1/5, 1/7)", "equivalent_wavevectors": 8, "frequency_cm-1": 30, "speed_km_per_s": 3.4, "lifetime_ps": 8.3, "percent_of_heat": 1.0}, {"branch": 1, "at": "q = (1/15, 0, 0)", "equivalent_wavevectors": 2, "frequency_cm-1": 10, "speed_km_per_s": 2.0, "lifetime_ps": 62, "percent_of_heat": 0.9}], "heat_capacity_weighted_anharmonic_linewidth_percent_of_frequency": 2.1, "cubic_forces_at_classical_thermal_displacements_percent_of_harmonic": 19, "four_phonon_percent_of_heat_carrying_phonons_scattering": 14, "tunnelling_percent_of_conductivity": 10}, "ground_state": {"method": "r²SCAN+rVV10", "program": "dft", "energy_above_hull_meV_per_atom": 5, "magnetic_order": "none"}, "notes_on_the_results": {"notes": ["The conductivity would be 19% higher without four-phonon scattering, and 2% lower in the relaxation-time approximation.", "Our own correction for the longest sound waves, which phono3py's mesh samples poorly, gives 9% of the conductivity.", "The grains' walls are taken to scatter every phonon. The conductivity in grains includes 0.14 W/(m K) of tunnelling, which was calculated again with the walls' scattering added to the modes' widths. The values by axis within one grain include tunnelling.", "Tunnelling isn't calculated again for the mean values without four-phonon scattering and with one isotope of each element, but is held at 0.14 W/(m K).", "By the fitted force constants, the lowest optical mode at Γ is 45 cm⁻¹, with 70% of its kinetic energy on Te (68% on Te2), 15% on La and 15% on Y; and the lowest mode of the waves that double the cell, at the zone-boundary point q = (1, 0, 0) ≡ (0, 1, 0), is 20 cm⁻¹, moving the atoms mostly along c, with 61% of its kinetic energy on Te (46% on Te2 and 15% on Te1), 21% on La and 19% on Y. Under 40 cm⁻¹ the fit can be off by tens of cm⁻¹, and can hide a weak instability. A mode can be low because its atoms are heavy, so these shares needn't show which atom is held most loosely.", "A separate calculation of its harmonic spectrum, by frozen waves, found no imaginary mode at its own wavevectors.", "The remaining notes are on the crystal's structure and ground state.", "In r²SCAN+rVV10, a gap as narrow as this crystal's is often half the real one, or less."]}, "run_times": {"this_property": ["Drawing of randomly displaced supercells: 1 s on 4 vCPUs (AMD EPYC).", "r²SCAN+rVV10 single point, 132 runs: from 19 s (30 atoms, 24 k-points) to 1.7 min (50 atoms, 40 k-points) on 16 vCPUs, summing to 90 min.", "r²SCAN DFPT permittivity and Born charges with their ground state (10 atoms, 108 k-points, further k-points of its own for the field's response): 87 s on 16 vCPUs (AMD EPYC).", "phono3py and FourPhonon, phonon Boltzmann transport with three-phonon scattering and randomly sampled four-phonon processes, after a fit of force constants to given forces (10 atoms, 1,050 three-phonon q-points): 4.1 min on 16 vCPUs (AMD EPYC).", "Together these used 26 vCPU-hours."]}}